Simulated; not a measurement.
{"formula": "KSnPS4", "space_group": "P2_1/c", "property": "point defect", "of": {"defect": "interstitial K"}, "method": {"name": "r²SCAN supercell at one k-point, searched from several starting structures in PBEsol, corrected for its size, and set against HSE06's band edges", "program": "VASP 6.6.1, with our DFT code for the band edges and the permittivity, and pydefect 0.10.1 for the correction", "known_error": "This sort of defect wasn't checked systematically, but donors' levels deeper than 0.1 eV were 0.4 eV from measured ones on average, and anion vacancies' 0.6 eV; formation energies were 0.5 eV off for Schottky and Frenkel pairs, nearly all in halides, and a like calculation of neutral oxygen vacancies was 0.8 eV off."}, "notes": ["Charges from +1 to −1 were calculated, in a supercell of 56 atoms whose images lie 11.1 Å apart. There, at one mean-value k-point, away from Γ, VASP relaxed six defect structures with PBEsol, and then, with r²SCAN, the best at each charge that the defect held. A relaxation stops, often at its first step in the second functional, once it is predicted to gain under 4 meV more in the first or 8 meV in the second, and that gain is counted. One that runs out of steps may have up to 50 meV left. The size correction (after Kumagai and Oba) uses a static permittivity of 7 to 31 by axis.", "The band edges are HSE06's, by our DFT code, 2.6 eV apart. Aligned by the mean electrostatic potential, HSE06's valence-band top lies 0.25 eV below r²SCAN's, and its conduction-band bottom 0.19 eV above r²SCAN's, whose gap is 2.12 eV with the supercell's settings. These values leave out spin–orbit coupling, which narrows the ground state's gap by 0.02 eV. Unless it is said below, a deep level stays put while those edges move, so its depth changes by that edge's shift.", "Only its likeliest places were calculated, so a lower one may have been missed. Only the nearest neighbours are listed, so longer bonds may be left out.", "The remaining notes are on the crystal's structure and ground state.", "The gap in r²SCAN is typically 20 to 30% too narrow, by our tests."], "caution": "Some of these results are doubtful; see the notes after them.", "structure": {"cell": {"a": 6.928, "b": 12.227, "c": 11.417, "beta": 128.96}, "sites": [["K", "4e", 0.1074, 0.1049, 0.3716], ["Sn", "4e", 0.299, 0.6285, 0.6148], ["P", "4e", 0.3437, 0.1621, 0.1336], ["S", "4e", 0.1293, 0.2354, 0.6458], ["S", "4e", 0.127, 0.0833, 0.9276], ["S", "4e", 0.3886, 0.75, 0.8494], ["S", "4e", 0.4911, 0.5466, 0.1963]], "relaxed_in": "r²SCAN", "starting_structure": "a measured one from the Crystallography Open Database"}, "values": {"stable_charges": null, "transition_levels": null, "formation_energy_with_fermi_level_at_valence_band_top_eV": null, "formation_energy_with_fermi_level_in_mid_gap_eV": null}, "ground_state": {"method": "r²SCAN", "program": "our DFT code", "energy_above_hull_meV_per_atom": 0, "magnetic_order": "none"}, "notes_on_the_results": {"notes": ["The defect's levels aren't settled, since at a charge of −1 the whole cell rearranged. Started from the same rearrangement, the perfect supercell gains nothing that matters in PBEsol, so the rearrangement is the defect's own, and reaches too far for this cell.", "The study goes on without counting those runs of the defect, so none of the numbers below is settled. That leaves no calculated state at a charge of −1, though one there may be stable. It may lie far lower, so any formation energy below may be far too high, and any charge beyond those that were calculated is a guess. As the Fermi level rises through the gap, the defect's charge goes from +1 to 0. (+1/0) lies 2.03 eV above the valence-band top and 0.53 eV below the conduction-band bottom: its electron traps itself on and around one P (one with 4 S neighbours). That comes from the closed shell's own orbital, counted from the band edge, which avoids the self-interaction that spreads such a carrier. This level moves with that edge, so HSE06's shift is no part of its depth. In our tests an electron that spreads this far over its neighbours came out up to 1 eV deeper than in HSE06, where that charge often wasn't stable.", "At a charge of +1, it has 6 S at 2.83 to 3.33 Å, 1 Sn at 3.18 Å and 1 P at 3.24 Å. At a charge of 0 the defect has the trapped electron. 26% of its orbital is on one P, with 49% in all on four S nearby. The P's 4 bonds to S, of 1.99 to 2.07 Å, lengthen by between 0.00 and 0.64 Å. The P moves 0.22 Å relative to those neighbours.", "Formation energy, not settled: 1.80 eV with the Fermi level in mid-gap (0.52 eV at the valence-band top and 2.55 eV at the conduction-band bottom), under the conditions of growth that favour the defect most, with a chemical potential, counted from the element at 0 K, of −2.53 eV for K, in equilibrium with solid K₄P₂S₆ from the Materials Project and solid SnS from the Materials Project. Under the conditions that favour it least, it costs 0.28 eV more.", "At a charge of 0 the defect can capture a hole from the valence-band top, which frees 2.03 eV. Its luminescence isn't settled, since its levels aren't, so these numbers are only for information. The atoms then move, by 8.9 amu^½ Å in mass-weighted distance, and give 1.40 eV to phonons, so the emission peaks at 0.63 eV. Of that relaxation, 0.22 eV is the correction for the cell's size, mostly for the ions' polarisation beyond it. The motion and its forces are only those within the cell. By the forces that set off that motion, the phonons' mean energy is 19 meV, and so the Huang–Rhys factor is 75. That makes the band 0.38 eV wide at half its height in the cold, and 0.65 eV at 300 K. The two states' parabolas cross 0.07 eV up, which is the classical barrier to capture without light. Any error in HSE06's gap passes into these energies.", "At a charge of +1 and −1 at least one starting structure didn't settle, or rearranged the whole cell, and is left out.", "These further numbers aren't settled. A state at a charge of −1 isn't counted, since the whole cell rearranged. If it is counted, then by r²SCAN's own states, at +1 and −1, without the trapped one, (+1/−1) lies 1.03 eV below the conduction-band bottom.", "The remaining notes are on the crystal's structure and ground state.", "Its volume ends 8% larger than in the measured structure from which it began, which is beyond the usual error."]}, "run_times": {"this_property": ["Our DFT code, r²SCAN single point (28 atoms, 12 k-points): 18 s on 4 vCPUs (Intel Xeon 6975P-C).", "Our DFT code, HSE06 single point with band energies (28 atoms, 12 k-points, bands at 1 k-point): 3.4 min on 32 vCPUs (Intel Xeon).", "Our DFT code, r²SCAN single point with band energies (28 atoms, 45 k-points, bands at 4 k-points): 25 s on 4 vCPUs (AMD EPYC 9R45).", "Our DFT code, r²SCAN DFPT Γ-point phonons, permittivity and Born charges with their ground state (28 atoms, 24 k-points, further k-points of its own for the field's response): 8 s on one H100 GPU.", "Our DFT code, r²SCAN DFPT Γ-point phonons with their ground state (28 atoms, 84 k-points): 4.1 min on 16 vCPUs (AMD EPYC).", "pydefect, finite-size charge corrections, 13 runs: 2 to 4 s each on 4 vCPUs, summing to 32 s.", "Its runs, timed or not, include those on the perfect crystal, and any on an element, but not those behind its hull of competing phases."]}}